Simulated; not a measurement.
{"formula": "V8N", "space_group": "P4_2/mnm", "property": "lattice thermal conductivity", "of": {"temperature_K": 600}, "method": {"name": "the phonons' Boltzmann equation with three-phonon, four-phonon and isotope scattering but none by electrons, and wave-like tunnelling between branches, on forces from r²SCAN", "program": "The DFT code, phono3py 4.13 and FourPhonon 1.3, with our own scripts for the force constants", "known_error": "In our test on six metals, against the lattice's part in published calculations that have the electrons' scattering, three came within 15% and three were about 2 to 4 times too high, and four carbides and nitrides that we checked for their high values were 4 to 9 times too high."}, "notes": ["The conductivity is a mean over directions, for the perfect lattice as it is at 0 K, whether or not that survives to this temperature.", "The force constants were fitted to the forces in 66 randomly displaced supercells, without the long-range forces of Born charges, which need a gap.", "In r²SCAN the crystal has no gap, or one of under 0.1 eV. Heat that electrons carry, which is most of a good metal's, is left out, and so is their scattering of phonons. In our test, InAs, InSb and black phosphorus, whose calculated gaps are under 0.1 eV, came within 13% of their measured conductivities. Cu, TiC and θ-TaN came within 15% of the lattice's part in published calculations that have that scattering, but W was 4 times as high. Al was about 2 to 3.5 times as high as published even without it. TiN, HfN, TaC and NbC, which were checked for their high values, were 4 to 9 times as high as published lattice parts.", "The strongest bonds set the cubic forces' share, which says little of a loosely held atom.", "The carriers' medians are weighted by the heat that each mode carries, and that of the free path needn't be the product of the other two. These medians follow whichever modes still carry the heat, so more scattering can raise them.", "The carriers' speed along a direction is only its part that way, and the figures that name no direction are of the mean.", "Branches are counted from the lowest at each wavevector.", "The phonons' mesh has 375 wavevectors, and a listed mode's share of the heat is that of all its equivalent wavevectors together. The modes nearest Γ also stand for the longer waves that the mesh misses, so their shares, and those of the lowest frequencies, depend on the mesh.", "Tunnelling between branches is in the conductivity, and is left out of the shares of the heat and of the medians.", "The grains' walls are taken to scatter every phonon. The values by axis within one grain have the bulk crystal's tunnelling.", "An element's sites are numbered in the order in which the structure lists them.", "The heat capacity and the diffusivity too are the vibrations' alone.", "The supercells' electrons are smeared by 0.2 eV, which weakens any anomaly that comes from the Fermi surface.", "Wavevectors q are in the reciprocal axes of the conventional cell."], "caution": "Some of these results are doubtful; see the notes after them.", "values": {"conductivity_W_per_m_K": 19, "conductivity_by_axis_W_per_m_K": {"a": 14, "b": 14, "c": 29}, "isotopically_pure_conductivity_W_per_m_K": 19, "conductivity_in_100_nm_grains_W_per_m_K": 14, "conductivity_by_axis_within_one_100_nm_grain_W_per_m_K": {"a": 10, "b": 10, "c": 22}, "frequency_below_which_heat_is_carried_in_100_nm_grains_cm-1": {"50%": 154, "90%": 236}, "percent_of_heat_by_the_lowest_three_branches_in_100_nm_grains": 34, "lattice_thermal_diffusivity_mm2_per_s": 5.9, "isochoric_heat_capacity_MJ_per_m3_K": 3.2, "heat_carriers": {"median_free_path_nm": 25, "median_speed_km_per_s": 3.0, "median_lifetime_ps": 9.4, "percent_of_heat_capacity_that_carries_half_the_heat": 5.2}, "heat_carriers_along_the_best_direction": {"median_speed_km_per_s": 2.1, "median_lifetime_ps": 8.9, "percent_of_heat_capacity_that_carries_half_the_heat": 5.1}, "heat_carriers_along_the_worst_direction": {"median_speed_km_per_s": 2.2, "median_lifetime_ps": 9.8, "percent_of_heat_capacity_that_carries_half_the_heat": 1.6}, "frequency_below_which_heat_is_carried_cm-1": {"50%": 141, "90%": 226}, "percent_of_heat_by_frequency_cm-1": {"0 to 50": 7, "50 to 100": 23, "100 to 150": 24, "150 to 200": 28, "200 to 250": 13, "250 to 300": 5}, "percent_of_heat_by_branch": {"1": 12, "2": 13, "3": 17, "4": 5, "5": 8, "6": 3, "7 to 54": 43}, "modes_that_carry_the_most_heat": [{"branch": 3, "at": "q = (1/5, 0, 0)", "equivalent_wavevectors": 4, "frequency_cm-1": 54, "speed_km_per_s": 6.9, "lifetime_ps": 32, "percent_of_heat": 3.1}, {"branch": 3, "at": "q = (1/5, 0, 1/15)", "equivalent_wavevectors": 8, "frequency_cm-1": 73, "speed_km_per_s": 6.6, "lifetime_ps": 19, "percent_of_heat": 2.8}, {"branch": 3, "at": "q = (0, 0, 1/15)", "equivalent_wavevectors": 2, "frequency_cm-1": 55, "speed_km_per_s": 7.3, "lifetime_ps": 41, "percent_of_heat": 2.1}, {"branch": 2, "at": "q = (1/5, 0, 1/15)", "equivalent_wavevectors": 8, "frequency_cm-1": 40, "speed_km_per_s": 3.8, "lifetime_ps": 30, "percent_of_heat": 1.4}, {"branch": 3, "at": "q = (1/5, 1/5, 1/15)", "equivalent_wavevectors": 8, "frequency_cm-1": 89, "speed_km_per_s": 6.1, "lifetime_ps": 12, "percent_of_heat": 1.4}, {"branch": 3, "at": "q = (1/5, 1/5, 0)", "equivalent_wavevectors": 4, "frequency_cm-1": 78, "speed_km_per_s": 6.9, "lifetime_ps": 14, "percent_of_heat": 1.2}, {"branch": 5, "at": "q = (2/5, 0, 1/15)", "equivalent_wavevectors": 8, "frequency_cm-1": 113, "speed_km_per_s": 5.8, "lifetime_ps": 12, "percent_of_heat": 1.0}, {"branch": 2, "at": "q = (1/5, 0, 0)", "equivalent_wavevectors": 4, "frequency_cm-1": 29, "speed_km_per_s": 3.7, "lifetime_ps": 34, "percent_of_heat": 1.0}], "heat_capacity_weighted_anharmonic_linewidth_percent_of_frequency": 0.65, "cubic_forces_at_classical_thermal_displacements_percent_of_harmonic": 17, "four_phonon_percent_of_heat_carrying_phonons_scattering": 12, "tunnelling_percent_of_conductivity": 3}, "structure": {"cell": {"a": 8.678, "c": 2.959}, "sites": [["V", "4f", 0.1569, 0.1569, 0], ["V", "4f", 0.3877, 0.3877, 0], ["V", "8i", 0.1149, 0.6268, 0], ["N", "2a", 0, 0, 0]], "relaxed_in": "r²SCAN", "starting_structure": "a calculated one from the Materials Project"}, "ground_state": {"method": "r²SCAN", "program": "dft", "energy_above_hull_meV_per_atom": 0, "magnetic_order": "none"}, "notes_on_the_results": {"notes": ["Its phonons live so long that scattering by electrons, which is left out, may well dominate. So the conductivity may be several times too high, and fall too fast with temperature.", "The conductivity would be 20% higher without four-phonon scattering, and 7% lower in the relaxation-time approximation.", "Our own correction for the longest sound waves, which phono3py's mesh samples poorly, gives 7% of the conductivity.", "Tunnelling isn't calculated again for the mean values without four-phonon scattering, with one isotope of each element and in grains, but is held at 0.52 W/(m K).", "By the fitted force constants, the lowest optical mode at Γ is 111 cm⁻¹, moving the atoms mostly along c, with 94% of its kinetic energy on V (51% on V2 and 39% on V1); and the lowest mode of the waves that double the cell, at X, is 59 cm⁻¹, moving the atoms mostly along c, with 96% of its kinetic energy on V (40% on V3 and 29% on V2).", "A separate calculation of its harmonic spectrum, by frozen waves, found no imaginary mode at its own wavevectors."]}, "run_times": {"this_property": ["Drawing of randomly displaced supercells: 1 s on 4 vCPUs (AMD EPYC).", "r²SCAN single point, 70 runs: from 38 s (54 atoms, 3×3×3 k-mesh) to 3.5 min (90 atoms, 48 k-points) on 16 vCPUs (AMD EPYC), summing to 97 min.", "phono3py and FourPhonon, phonon Boltzmann transport with three-phonon scattering and randomly sampled four-phonon processes, after a fit of force constants to given forces (18 atoms, 375 three-phonon q-points): 3.1 min on 16 vCPUs (Intel Xeon).", "Together these used 27 vCPU-hours."]}}